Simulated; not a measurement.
{"material": "amorphous Sb₃₆Ge₁₉Te₂₈S₁₇", "nominal_atomic_percent": {"Ge": 19.0, "S": 17.0, "Sb": 36.0, "Te": 28.0}, "how_its_cells_were_made": "A learned potential (a NEP) cooled 6 melts of about 100 atoms (starting temperature 1200 K) at 0.7 K/ps, under 0.3 GPa, and another, PET-MAD, annealed them. VASP, in r²SCAN+rVV10 without spin, then relaxed each glass's atoms and volume at 0 K. The melts were cooled under a load, which was chosen to bring six trial glasses near their measured densities. So fast a quench leaves more disorder than a real glass has, and the composition may really crystallise or unmix.", "cells": 6, "density": {"method": "The volume that VASP's r²SCAN+rVV10 gave after the learned potential's quench.", "known_error": "It was about 4% under the measured density in 32 chalcogenide glasses and films.", "g_per_cm3": 5.29}, "thermal_conductivity": {"method": "Calculated by the harmonic theory of Allen and Feldman, in r²SCAN+rVV10 without spin, by our plane-wave PAW DFT code. That relaxed each cell's atoms again at its volume, to 0.003 eV/Å, and found its force constants by perturbation theory, at 300 eV and Γ. They were interpolated to 4×4×4 wavevectors, with the long-ranged forces of the Born charges. Those forces are left out in cells 3, 4 and 5, where the filled and empty levels at that k-point, which may be a defect's, lie within 0.5 eV, and the levels there are smeared by 0.05 eV. A mode's diffusivity sums its couplings to the others by the heat flux, and we gave that sum's delta function a Gaussian's standard deviation of 0.34 to 0.37 meV, which is four spacings of the lower half of the modes. The modes have Bose–Einstein statistics, and the structure is frozen at every temperature. Anharmonicity, the long free paths of sound waves, any electrons' heat and a film's interfaces are left out.", "known_error": "It usually reads low, and it failed its check on changes. For about 35 chalcogenide glasses and films at room temperature, it gave a median of about 0.75 of the measured value, and 0.6 to 1.15 for eight in ten. Most bulk selenides read about 0.7, as did Ge₂Sb₂Te₅, the best-measured film, while one laboratory's films and two Te-rich glasses mostly read high. It followed the changes among bulk Ge–Ga–Se glasses, but among like tellurides it did worse than assuming none. Other temperatures are unchecked, and many such glasses soften or crystallise below 600 K.", "numerical_tests": "In tests on about ten chalcogenide cells, another k-point moved the value at 300 K by up to 4%, and the recommended 500 eV by about 1% at most. Leaving out the Born charges' forces lowered it by 2 to 6%. VASP's force constants, with our own sum, gave 7% more in one cell. Twice the atoms moved GeSe₂'s by −1 ± 3%.", "at_300_k_w_per_m_k": 0.147, "its_standard_error_over_the_cells": 0.003, "by_cell_at_300_k_w_per_m_k": {"1": 0.136, "2": 0.152, "3": 0.16, "4": 0.147, "5": 0.147, "6": 0.143}, "thermal_diffusivity_at_300_k_mm2_per_s": 0.115, "by_temperature_w_per_m_k": {"100 K": 0.136, "150 K": 0.143, "200 K": 0.145, "250 K": 0.147, "300 K": 0.147, "400 K": 0.148, "500 K": 0.148, "600 K": 0.149}}, "minimum_thermal_conductivity": {"method": "Cahill and Pohl's formula, for comparison, with the speeds of sound from Voigt's averages of VASP's r²SCAN+rVV10 elastic constants. For those a learned potential proposed how the ions follow a strain.", "known_error": "It reads high. For about 35 chalcogenides, the value at 300 K was a median 1.3 times the measured one, and 1.1 to 2.1 for eight in ten. Such cells' Young's moduli average about 14% under the measured ones, so the speeds are probably a little low.", "longitudinal_and_transverse_speeds_km_per_s": [2.52, 1.39], "at_300_k_w_per_m_k": 0.29, "at_high_temperature_w_per_m_k": 0.3}, "thermodynamics": {"method": "Our harmonic sums over the same r²SCAN+rVV10 modes of our DFT code, at constant volume.", "known_error": "They weren't checked against measurements. They leave out anharmonicity, expansion, the glass transition and the configurational entropy.", "heat_capacity_j_per_g_k": {"100 K": 0.189, "150 K": 0.217, "200 K": 0.231, "250 K": 0.238, "300 K": 0.242, "400 K": 0.246, "500 K": 0.248, "600 K": 0.25}, "vibrational_entropy_at_300_k_j_per_k_and_mole_of_atoms": 44.0, "zero_point_energy_mev_per_atom": 23.5}, "vibrations": {"method": "Our sums over the same harmonic r²SCAN+rVV10 modes and Allen–Feldman diffusivities of our DFT code, with the cells pooled. A participation ratio is 1 where all atoms share a mode's energy equally.", "known_error": "They weren't checked against measurements. In four cells of various glasses, VASP's wavenumbers agreed within about 5 cm⁻¹ (root mean square). So small a cell describes the lowest band poorly, and overstates a localised mode's participation ratio.", "columns": ["per cent of the modes", "their mean diffusivity in mm²/s", "per cent of the conductivity at 300 K", "their mean participation ratio at Γ", "per cent of the infrared intensity at Γ, by the Born charges of cells 1, 2 and 6"], "by_wavenumber_per_cm": {"0 to 20": [2.2, 0.522, 10.4, 0.34, 0.7], "20 to 40": [9.5, 0.298, 25.6, 0.44, 2.4], "40 to 60": [13.5, 0.201, 24.5, 0.44, 3.7], "60 to 80": [12.9, 0.144, 16.7, 0.43, 5.7], "80 to 100": [8.8, 0.096, 7.6, 0.33, 7.4], "100 to 120": [7.1, 0.068, 4.3, 0.25, 6.8], "120 to 140": [7.4, 0.053, 3.4, 0.23, 8.1], "140 to 160": [10.0, 0.044, 3.8, 0.22, 8.9], "160 to 180": [8.5, 0.029, 2.1, 0.16, 6.0], "180 to 200": [2.7, 0.01, 0.2, 0.06, 1.6], "200 to 220": [3.5, 0.01, 0.3, 0.05, 4.0], "220 to 240": [2.7, 0.009, 0.2, 0.04, 3.1], "240 to 260": [1.4, 0.011, 0.1, 0.04, 7.8], "260 to 280": [1.5, 0.015, 0.2, 0.04, 4.5], "280 to 300": [2.2, 0.01, 0.2, 0.04, 6.3], "300 to 320": [2.1, 0.008, 0.1, 0.03, 7.6], "320 to 340": [1.7, 0.006, 0.1, 0.03, 5.6], "340 to 360": [1.4, 0.002, 0.0, 0.03, 5.0], "360 to 380": [0.7, 0.005, 0.0, 0.03, 4.1], "380 to 400": [0.2, 0.0, 0.0, 0.03, 0.4]}}, "dielectric_response": {"method": "Perturbation theory in r²SCAN+rVV10 by our DFT code, on one shifted k-point, with the ions' part from the harmonic modes at Γ. One soft mode can dominate that part in a cell, so these are medians over cells 1, 2 and 6.", "known_error": "These weren't checked against measurements, and defect levels in a quenched cell's gap can inflate them. In 99 chalcogenide cells the electronic constant was a median 6% above that of a method in VASP, and the static one 9%. In cells 1, 2 and 6, the program warned that the k-points may be too few for this response.", "electronic_dielectric_constant": 17.7, "static_dielectric_constant": 36.2, "mean_born_charges_e": {"Ge": 2.16, "S": -2.54, "Sb": 1.75, "Te": -1.9}}, "run_times": ["r²SCAN+rVV10 relaxation, perturbation theory with a field and Allen–Feldman sums in our DFT code, 3 runs (100 atoms): 985 to 1,128 s each on 16 vCPUs (AMD EPYC).", "r²SCAN+rVV10 relaxation, perturbation theory and Allen–Feldman sums in our DFT code, 3 runs (100 atoms): 996 to 1,013 s each on 16 vCPUs (AMD EPYC)."]}